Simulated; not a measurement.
{"formula": "Ag3NbTe2S2", "space_group": "Cmm2", "property": "Pockels effect", "method": {"name": "r²SCAN perturbation theory for χ⁽²⁾, the Raman tensors and the Born charges, and r²SCAN+rVV10 finite displacements for the vibrations at Γ, in a clamped cell at 0 K and at low optical frequency", "program": "The DFT code, with our own scripts for combining those by Veithen, Gonze and Ghosez's formula", "known_error": "In our tests on three crystals whose gaps in r²SCAN are under 1.5 eV, CdSe's r was 0.9 times the measured one, GaAs's 1.4 times, and CuCl's had the wrong sign."}, "notes": ["r is in Voigt's notation, with x, y and z along a, b and c. Symmetry gives the entries that aren't listed, and all change sign in the inverted crystal.", "Each largest value is over all polarisations of the light and directions of the field. The field's sense, which isn't given, is the one that makes r positive, and its parts' signs follow that.", "A field E changes the refractive index n by −n³rE/2.", "The values leave out spin–orbit coupling.", "The remaining notes are on the crystal's structure and ground state.", "r²SCAN+rVV10 puts Cu's and Ag's filled d levels too high, so such a compound's gap is typically 0.6 to 1.1 eV too narrow, and can close."], "structure": {"cell": {"a": 8.4, "b": 9.036, "c": 6.126}, "sites": [["Ag", "2a", 0, 0, 0], ["Ag", "4c", 0.25, 0.25, 0.4954], ["Nb", "2a", 0, 0, 0.4981], ["Te", "4d", 0.267, 0, 0.7504], ["S", "4e", 0, 0.2091, 0.2779]], "relaxed_in": "r²SCAN+rVV10", "starting_structure": "a calculated one from the Open Quantum Materials Database"}, "values": {"largest_r_pm_per_V": 1.68, "largest_n3r_pm_per_V": 25.3, "largest_n3r_over_the_permittivity_along_the_field_pm_per_V": 3.68, "of_the_largest_r": {"light_polarised": "at θ = 40° from z and φ = 0° from x", "field": "at θ = 71° from z and φ = 180° from x", "electrons_part_pm_per_V": 1.67, "ions_part_pm_per_V": 0.01, "clamped_permittivity_along_the_field": 6.85, "vibrations_that_give_most": [{"frequency_cm-1": 116, "part_pm_per_V": -0.2, "kinetic_energy": "50% on Ag, 33% on Te and 17% on Nb"}, {"frequency_cm-1": 390, "part_pm_per_V": -0.13, "kinetic_energy": "80% on S and 19% on Nb"}, {"frequency_cm-1": 116, "part_pm_per_V": 0.12, "kinetic_energy": "39% on Te, 34% on Ag and 22% on Nb"}]}, "r_pm_per_V": {"r51": -1.61, "r33": 1.19, "r13": -0.36, "r42": -0.23, "r23": -0.01}, "electrons_parts_pm_per_V": {"r51": -1.64, "r33": 1.77, "r13": -1.44, "r42": 0.03, "r23": 0.03}, "ions_parts_pm_per_V": {"r51": 0.03, "r33": -0.58, "r13": 1.08, "r42": -0.26, "r23": -0.04}, "refractive_indices_for_light_polarised": {"along a": 2.562, "along b": 2.46, "along c": 2.395}}, "ground_state": {"method": "r²SCAN+rVV10", "program": "dft", "energy_above_hull_meV_per_atom": 137, "magnetic_order": "none"}, "notes_on_the_results": {"notes": ["The electrons' response keeps r²SCAN's own gap, which is about 1.2 eV on its k-mesh, though a mesh can miss the band edges. The cell is clamped, as above its acoustic resonances, so the part that a piezoelectric strain adds is left out.", "The product n³r is largest for about the same light and field as r.", "The ratio of n³r to the clamped permittivity along the field is largest for about the same light and field as r."]}, "run_times": {"this_property": ["r²SCAN DFPT Raman tensors and χ⁽²⁾ with their ground state (8 atoms, 4×4×4 k-mesh, 7×7×7 k-mesh for the density and further k-points of its own for the field's response): 5.6 min on 16 vCPUs (Intel Xeon).", "r²SCAN+rVV10 finite-difference Γ-point phonons with their ground state (8 atoms, 105 k-points): 1.8 min on 16 vCPUs (Intel Xeon).", "r²SCAN DFPT permittivity and Born charges with their ground state (8 atoms, 105 k-points, further k-points of its own for the field's response): 25 s on 16 vCPUs (AMD EPYC).", "Together these used 2.1 vCPU-hours."]}}